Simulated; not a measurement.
{"formula": "BaY2F8", "space_group": "I-42m", "property": "spin–orbit splittings at the band edges", "method": {"name": "r²SCAN with spin–orbit coupling", "program": "dft", "known_error": "In our tests on 11 semiconductors with no atom heavier than tellurium, r²SCAN's split-off energies were typically 5% under the measured ones (in Carrier and Wei, arXiv:cond-mat/0403409), while its gaps are usually too narrow, and its spin splittings have had only one test against measurement (Sakano et al., arXiv:1205.3005)."}, "notes": ["The bands, and so the gap, were made self-consistent with spin–orbit coupling, with no atom moved.", "Coordinates of k are in the reciprocal axes of the conventional cell.", "The remaining notes are on the crystal's structure and ground state.", "The gap of a halide in r²SCAN is typically 25 to 35% too narrow, by our tests."], "values": {"r²SCAN_gap_without_the_coupling_eV": 7.83, "r²SCAN_gap_with_the_coupling_eV": 7.82, "valence_top_at": "near k = (0.46, 0, 0.04)", "conduction_bottom_at": "Γ", "valence_spin_splitting_meV": 5, "conduction_spin_splitting_meV": 0, "conduction_spin_splitting_coefficient_α_eV_Å": "under 0.05"}, "structure": {"cell": {"a": 5.367, "c": 13.455}, "sites": [["Ba", "2a", 0, 0, 0], ["Y", "4e", 0, 0, 0.311], ["F", "8i", 0.2059, 0.2059, 0.1912], ["F", "8i", 0.2063, 0.2063, 0.4143]], "relaxed_in": "r²SCAN", "starting_structure": "a calculated one from the Materials Project"}, "ground_state": {"method": "r²SCAN", "program": "dft", "energy_above_hull_meV_per_atom": 138, "magnetic_order": "none"}, "notes_on_the_results": {"notes": ["Without the coupling, neither edge is a threefold level that lies clear of the other bands, so no split-off energy is given.", "Spins at the valence edge: the band's two branches lie 4.7 meV apart. The edge is a valley away from the k-points at which time reversal makes them meet, so it has no linear coefficient.", "Spins at the conduction edge: the band's two branches lie within 1 meV of each other. Near Γ they have no splitting that is linear in k, or one with a coefficient under 0.05 eV Å.", "The remaining notes are on the crystal's structure and ground state.", "The crystal's relaxation began in space group I-4 with 11 atoms in the primitive cell, and ended within 0.03 Å of the higher symmetry of space group I-42m.", "The crystal lies 138 meV per atom above another structure of this formula, one from the Materials Project in space group C2/m."]}, "run_times": {"this_property": ["r²SCAN+SOC single point with band energies (11 atoms, 75 k-points, with a search for the band edges over many further k-points): 25 s on 16 vCPUs (Intel Xeon)."]}}